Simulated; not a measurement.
{"formula": "NbCoGa", "space_group": "P6_3/mmc", "property": "plasma frequency and Fermi velocity", "method": {"name": "r²SCAN", "program": "The DFT code and BoltzTraP2 26.3.1", "known_error": "In our tests on 28 metals, its plasma frequencies missed the measured ones by 13% in the median and were mostly too high, most of all in the magnets Fe and FeSn, at 1.7 and 2.6 times the measured."}, "notes": ["BoltzTraP2 interpolated the bands from 1350 irreducible k-points. The sums over the Fermi surface are at 300 K, without spin–orbit coupling. The plasma frequency is Drude's, unscreened. All electrons are taken to have one mean free path λ, which isn't calculated. Correlations that make electrons heavier are left out.", "These are the figures of the magnetic order that is given, and can change much with that order.", "The remaining notes are on the crystal's structure and ground state.", "r²SCAN puts the magnetic metals Cr, Fe and Co too low in energy beside many of their compounds, so one that has been made can seem unstable, most of all where that element is among its competing phases.", "r²SCAN can give a metal moments that are too large, or that the real one lacks, and can choose the wrong order."], "caution": "The crystal's structure or ground state is in some doubt; see the notes after the results.", "values": {"plasma_frequency_eV": 3.78, "rms_fermi_velocity_1e5_m_per_s": 3.66, "resistivity_times_mean_free_path_1e-16_ohm_m2": 13.5, "lowest_plasma_frequency_eV": 3.03, "highest_plasma_frequency_eV": 4.95, "resistivity_times_mean_free_path_along_best_axis_1e-16_ohm_m2": 8.8, "resistivity_times_mean_free_path_along_worst_axis_1e-16_ohm_m2": 18.3}, "structure": {"cell": {"a": 4.23, "c": 5.5}, "sites": [["Nb", "2a", 0, 0, 0], ["Co", "2c", "1/3", "2/3", 0.25], ["Ga", "2d", "1/3", "2/3", 0.75]], "relaxed_in": "r²SCAN", "starting_structure": "a calculated one from the Alexandria database"}, "ground_state": {"method": "r²SCAN", "program": "dft", "energy_above_hull_meV_per_atom": 124, "magnetic_order": "antiferromagnetic"}, "notes_on_the_results": {"notes": ["The plasma frequency is 3.03 eV in the ab plane and 4.95 along c, with a root mean square of 3.78. On their own k-mesh, these sums have 0.58 states per eV and atom at the Fermi level.", "The resistivity times λ is 18.3 × 10⁻¹⁶ Ω m² in the ab plane and 8.80 along c, with a harmonic mean of 13.5.", "The remaining notes are on the crystal's structure and ground state.", "Another structure of this formula, one from Alexandria in space group P-62m, lies 67 meV per atom below the crystal.", "In its magnetic order, a distortion strains the crystal by up to 0.4% and shifts atoms by up to 0.02 Å, which is averaged out in the structure that is given."]}, "run_times": {"this_property": ["r²SCAN single point with band energies, 9 runs (12 atoms, 504 k-points, spin-polarised): from 16 s (bands at 90 k-points) to 73 s (bands at 520 k-points) on 16 vCPUs, summing to 5.7 min.", "BoltzTraP2, band interpolation and Boltzmann transport, 4 runs (12 atoms, 20 bands): from 6 s (90 irreducible k-points) to 14 s (1,350 irreducible k-points) on 4 vCPUs (AMD EPYC), summing to 34 s.", "Together these used 93 vCPU-minutes."]}}